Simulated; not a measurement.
{"formula": "Bi3SbS6", "space_group": "P2_1/m", "property": "Seebeck coefficient against doping and temperature", "of": {"carriers": "holes"}, "method": {"name": "Boltzmann equation at a constant relaxation time, on HSE06's bands with spin–orbit coupling, as our own script fitted them to its levels and r²SCAN's", "program": "The DFT code and BoltzTraP2 26.3.1", "known_error": "In our tests on 16 doped crystals with gaps under 1 eV in r²SCAN, it missed 66 measured coefficients by 20 μV/K in the median, and nine in ten by under 70. Our checks add no k-points between the lines that a note describes, so a value can occasionally be off by several times what they show, above all where many bands cross near an edge, as in a supercell."}, "notes": ["Each mass is that of one parabolic band with as many holes and the same conductivity or Seebeck coefficient. Those are of the holes alone, and count the undoped crystal's own among them.", "The values without an axis are for grains of all orientations side by side. In so low a symmetry the axes are the conductivity's principal ones, which are found anew at each doping and temperature.", "While one sign of carrier conducts, the coefficient depends on how the relaxation time changes with energy, and not on its length. The second set of values has scattering in proportion to the density of states, which in doped crystals missed measurements by more, nearly always falling short, and sometimes had the wrong sign.", "The highest power factor is sought among the dopings of 10¹⁷ to 10²¹ per cm³ that give the coefficient the carriers' own sign, and leave the Fermi level within 0.5 eV of the gap.", "Doping only moves the Fermi level in the static crystal's bands, which is crude at 10²¹ per cm³. Phonon drag and polarons are left out, and whether the crystal can be so doped or so heated isn't calculated.", "The remaining notes are on the crystal's structure and ground state.", "Without spin–orbit coupling, the gap in r²SCAN+rVV10 of a compound of Pb, Bi or Po can be far wider than the real one, as it is in PbTe and Bi₂Te₃.", "With spin–orbit coupling a gap in r²SCAN+rVV10 is usually too narrow, so it needn't be nearer the real one than the gap without."], "caution": "Some of these results are doubtful; see the notes after them.", "structure": {"cell": {"a": 11.704, "b": 3.963, "c": 11.736, "beta": 107.53}, "sites": [["Bi", "2e", 0.0379, 0.25, 0.335], ["Bi", "2e", 0.4245, 0.25, 0.8485], ["Bi", "2e", 0.6555, 0.25, 0.571], ["Sb", "2e", 0.8138, 0.25, 0.0152], ["S", "2e", 0.0436, 0.25, 0.8898], ["S", "2e", 0.2293, 0.25, 0.2636], ["S", "2e", 0.3933, 0.25, 0.0678], ["S", "2e", 0.4298, 0.25, 0.6042], ["S", "2e", 0.7494, 0.25, 0.2005], ["S", "2e", 0.8746, 0.25, 0.5114]], "relaxed_in": "r²SCAN+rVV10", "starting_structure": "a calculated one from the Alexandria database"}, "values": {"net_doping_per_cm3": [1e+18, 1e+19, 1e+20, 1e+21], "seebeck_coefficient_microvolt_per_K": {"300 K": [605, 408, 219, 70], "600 K": [700, 502, 307, 128], "900 K": [637, 547, 351, 161]}, "seebeck_coefficient_with_scattering_by_density_of_states_microvolt_per_K": {"300 K": [536, 339, 148, 47], "600 K": [647, 449, 256, 104], "900 K": [224, 503, 314, 137]}, "seebeck_coefficient_by_axis_microvolt_per_K": {"best conducting": {"300 K": [602, 405, 216, 71], "600 K": [700, 502, 306, 130], "900 K": [638, 547, 351, 161]}, "second": {"300 K": [588, 391, 200, 55], "600 K": [669, 471, 275, 144], "900 K": [569, 533, 343, 173]}, "third": {"300 K": [672, 475, 288, 89], "600 K": [749, 551, 352, 102], "900 K": [718, 564, 361, 147]}}, "conductivity_over_relaxation_time_1e18_per_ohm_m_s": {"300 K": [0.02, 0.2, 1.9, 11], "600 K": [0.013, 0.13, 1.2, 9.8], "900 K": [0.011, 0.1, 1.0, 8.8]}, "conductivity_over_relaxation_time_by_axis_1e18_per_ohm_m_s": {"best conducting": {"300 K": [0.038, 0.38, 3.4, 20], "600 K": [0.024, 0.24, 2.3, 18], "900 K": [0.021, 0.19, 1.9, 16]}, "second": {"300 K": [0.018, 0.17, 1.6, 7.6], "600 K": [0.0091, 0.09, 0.86, 6.3], "900 K": [0.0072, 0.064, 0.62, 5.7]}, "third": {"300 K": [0.0058, 0.058, 0.58, 5.8], "600 K": [0.006, 0.06, 0.6, 5.2], "900 K": [0.0059, 0.056, 0.56, 4.5]}}, "undoped_seebeck_coefficient_microvolt_per_K": {"600 K": -619, "900 K": -417}, "undoped_seebeck_coefficient_with_scattering_by_density_of_states_microvolt_per_K": {"600 K": -960, "900 K": -645}, "undoped_seebeck_coefficient_by_axis_microvolt_per_K": {"best conducting": {"600 K": -600, "900 K": -422}, "second": {"600 K": -762, "900 K": -510}, "third": {"600 K": -253, "900 K": -85}}, "undoped_conductivity_over_relaxation_time_1e18_per_ohm_m_s": {"600 K": 9.3e-05, "900 K": 0.0068}, "undoped_conductivity_over_relaxation_time_by_axis_1e18_per_ohm_m_s": {"best conducting": {"600 K": 0.00016, "900 K": 0.012}, "second": {"600 K": 9.1e-05, "900 K": 0.0062}, "third": {"600 K": 2.7e-05, "900 K": 0.0019}}, "undoped_carriers_of_each_sign_per_cm3": {"600 K": 1500000000000000.0, "900 K": 1.4e+17}, "fermi_level_below_the_valence_band_top_eV": {"300 K": [-0.12, -0.06, 0.0, 0.1], "600 K": [-0.31, -0.19, -0.07, 0.08], "900 K": [-0.52, -0.34, -0.16, 0.05]}, "conductivity_mass_in_electron_masses": {"300 K": [1.4, 1.4, 1.5, 2.6], "600 K": [2.2, 2.2, 2.3, 2.9], "900 K": [2.7, 2.7, 2.8, 3.2]}, "seebeck_mass_in_electron_masses": {"300 K": [2.4, 2.4, 2.4, 2.4], "600 K": [2.5, 2.5, 2.5, 2.5], "900 K": [2.4, 2.4, 2.4, 2.3]}, "highest_power_factor_over_relaxation_time_1e10_W_per_m_K2_s": {"300 K": 9.6, "600 K": 17, "900 K": 23}, "doping_at_that_power_factor_per_cm3": {"300 K": 2e+20, "600 K": 5e+20, "900 K": 8e+20}, "seebeck_coefficient_at_that_power_factor_microvolt_per_K": {"300 K": 166, "600 K": 175, "900 K": 180}, "gap_of_these_bands_eV": 1.19}, "ground_state": {"method": "r²SCAN+rVV10", "program": "dft", "energy_above_hull_meV_per_atom": 32, "magnetic_order": "none"}, "notes_on_the_results": {"notes": ["The bands are r²SCAN's, corrected by a fit to HSE06's own levels at 36 k-points. Near the edges the fit misses a point that is left out of it by about 5 meV, on average.", "The bands have a gap of 1.19 eV, against a gap of 0.91 eV in r²SCAN with spin–orbit coupling.", "Within 0.3 eV of their top, the valence bands have maxima at a point near k = (0.47, 0.17, −0.33) (2 valleys), at a point near k = (0.5, 0, −0.19) (2 valleys, 0.05 eV lower), at the zone-boundary point k = (0, 0, 0.5) (one valley, 0.11 eV lower), at a point near k = (0.33, 0.17, −0.42) (2 valleys, 0.13 eV lower) and further off at other points. Here k is in the reciprocal axes of the conventional cell. Valleys with a barrier of under 15 meV between them count as one. Where two bands cross, the interpolation can make the crossing look like a valley.", "The sums count the calculated bands' states within 1.2 eV of the band edges, with BoltzTraP2's limit on the Fermi function's argument (fd._FD_XMAX) set to 60. For the second set, our script finds the mean squared velocity at each energy in bins of 0.005 meV, on up to eight randomly shifted k-meshes.", "BoltzTraP2 interpolated the bands from 563 k-points that symmetry leaves distinct, and misses further points near the edges by about 2 meV. The crystal's lattice planes lie up to 11.2 Å apart, so each k-point near a band edge was put on a line of 12 across the zone, at right angles to those planes. As a check, the sums were repeated with lines of half as many, and with a Fourier series that is smoother from one line to the next, each time with other random shifts. That changes the given tables of Seebeck coefficients and conductivities by 2% or less, with a coefficient's size taken as at least 86 μV/K and at most 500.", "The undoped crystal's own electrons and holes change the coefficient by 10 μV/K or more up to 10¹⁸ per cm³ at 900 K, and the second set's often at heavier doping and lower temperature too. Those values hang on the gap, and on giving electrons and holes the same relaxation time.", "The undoped values hang on the gap, and the coefficient above all on the assumption that electrons and holes have the same relaxation time. At 600 K they hold only for a perfect crystal, since a real one's defects can outnumber so few carriers. At 300 K so few carriers cross the gap that they aren't given."]}, "run_times": {"this_property": ["r²SCAN single point (20 atoms, 18 k-points): 9 s on 4 vCPUs (AMD EPYC).", "r²SCAN single point (20 atoms, 84 k-points): 10 s on 16 vCPUs (AMD EPYC).", "r²SCAN single point with band energies, 3 runs (20 atoms, 18 k-points): from 8 s (bands at 26 k-points) to 19 s (bands at 72 k-points) on 16 vCPUs (AMD EPYC), summing to 37 s.", "r²SCAN+SOC single point with band energies, 6 runs (20 atoms, 18 k-points): from 13 s (bands at 6 k-points) to 75 s (bands at 76 k-points) on 16 vCPUs (AMD EPYC), summing to 5.3 min.", "Gaussian-process model of a hybrid's correction to the bands, 3 runs: 2 to 3 s each on 4 vCPUs (Intel Xeon), summing to 7 s.", "HSE06+SOC single point with band energies, 5 runs (20 atoms, 15 k-points, bands at 6 k-points, light settings): 73 s to 1.9 min each on 32 vCPUs (AMD EPYC), summing to 8.3 min.", "r²SCAN+SOC single point with band energies, 4 runs (20 atoms, 18 k-points): from 2.2 min (bands at 78 k-points) to 11 min (bands at 77 k-points) on 16 vCPUs (Intel Xeon), summing to 20 min.", "BoltzTraP2, band interpolation and Boltzmann transport, 3 runs (20 atoms, 15 bands): from 12 s (563 irreducible k-points) to 14 s (449 irreducible k-points) on 4 vCPUs, summing to 38 s.", "BoltzTraP2, band interpolation and search for valleys (20 atoms, 15 bands, 259 irreducible k-points): 3 s on 4 vCPUs (Intel Xeon).", "Together these used 12 vCPU-hours."]}}